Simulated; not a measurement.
{"formula": "La6Si2ON", "space_group": "Fm-3m", "property": "optical response and colour of a metal", "method": {"name": "r²SCAN", "program": "dft", "known_error": "In our tests on 21 metals, its reflectance near 633 nm missed the measured one by 4 percentage points in the median, but by 19 to 28 in copper, TiN and AuAl₂, and in an earlier test by 38 in VN."}, "notes": ["The spectrum is that of independent particles, without local fields or spin–orbit coupling. The free electrons' damping isn't calculated, but taken as 0.1 eV. The transitions between bands are smeared by 0.1 eV, and their lifetimes, which would smooth peaks and dips, are left out.", "A reflectance is a flat surface's at normal incidence, and the colour is that of its mirror reflection in daylight. They and ε are means over polarisations. The film is free-standing and has that mean ε, and the sunlight is AM1.5G. The sphere is far smaller than the wavelength, and a value for a range is a mean over photon energy. The dip is the lowest clear local minimum from 390 to 750 nm, and its place is only rough.", "r²SCAN misplaces the f levels of La, so the transitions from or to them are unreliable.", "The lowest plasmon is taken as the first energy at which ε₁ rises through zero with an ε₂ under 2, or under 5 if that zero is sharp. The strongest peak of energy loss can lie far higher."], "structure": {"cell": {"a": 9.969}, "sites": [["La", "24e", 0.2516, 0, 0], ["Si", "8c", 0.25, 0.25, 0.25], ["O", "4a", 0, 0, 0], ["N", "4b", 0.5, 0.5, 0.5]], "relaxed_in": "r²SCAN", "starting_structure": "a calculated one from the Alexandria database"}, "values": {"unscreened_plasma_energy_of_free_electrons_eV": 4.56, "lowest_plasmon_eV": 7.3, "interband_onset_eV": null, "reflectance_percent": {"450 nm": 43, "550 nm": 50, "633 nm": 47, "650 nm": 47}, "permittivity_at_633_nm": {"ε1": 2.1, "ε2": 15}, "dip_in_reflectance": {"wavelength_nm": 440, "reflectance_percent": 43}, "interband_ε2": {"0.5 eV": 28, "0.75 eV": 25, "1 eV": 11, "1.25 eV": 17, "1.5 eV": 13, "2 eV": 16, "3 eV": 12, "5 eV": 6.3}, "colour_CIELAB": {"L*": 75, "a*": -1, "b*": 5, "C*": 5}, "sunlight_absorbed_by_an_opaque_piece_percent": 46, "daylight_through_a_10_nm_film_percent": 31, "absorption_of_a_small_sphere_in_water_um2_per_um3": {"400 to 700 nm": 19, "700 to 1350 nm": 9.0}, "mean_interband_ε2_from_800_to_2500_nm": 18}, "ground_state": {"method": "r²SCAN", "program": "dft", "energy_above_hull_meV_per_atom": 85, "magnetic_order": "none"}, "notes_on_the_results": {"notes": ["The mean ε₁ first rises through zero at 1.54 eV, but with an ε₂ of 13 that is too damped to count as a plasmon. The lowest zero that is sharp, or has little loss, is the plasmon at 7.30 eV.", "Up to 8 eV, the mean ε₂ of the transitions between bands has a local peak of 18 at 1.2 eV. It is already over 1 at 0.3 eV, the lowest energy that is looked at, so no onset is given. A clear window, in which it stays under 1 just above the plasmon, is looked for only where the plasmon lies under 5 eV.", "The absorption of a small sphere of it in water has no strong, clear peak between 0.5 and 5 eV, but rises to 68 μm² per μm³ by 5 eV. The sphere's plasmon needs ε₁ near −3.5 and a small ε₂."]}, "run_times": {"this_property": ["r²SCAN single point with independent-particle optics (10 atoms, 6×6×6 k-mesh, 186 bands, k·p interpolation between the k-points): 62 s on 4 vCPUs (Intel Xeon)."]}}